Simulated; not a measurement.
{"formula": "C20H14CuO10", "space_group": "P-1", "property": "effective masses", "method": {"name": "r²SCAN+rVV10 without spin–orbit coupling or phonons, as the bare bands' conductivity masses, averaged over each edge's carriers at 300 K", "program": "The DFT code and BoltzTraP2 26.3.1"}, "notes": ["A carrier's mass is the harmonic mean over directions.", "The distance to the next band is the least at one k-point, among the states within 0.1 eV of the edge.", "A density-of-states mass is that of one band with both spins which would hold as many carriers.", "The moments are held in their order, which a real crystal may have lost at 300 K. Another order, even of nearly the same energy, can halve or double a heavy mass.", "Values are capped at 50 mₑ. A heavier mass is only rough, and the interpolation's noise can make it far too light.", "Coordinates of k are in the reciprocal axes of the conventional cell.", "The remaining notes are on the crystal's structure and ground state.", "r²SCAN binds monovalent Cu in oxides too weakly against divalent Cu and the metal, by about 0.1 eV for each Cu atom in our test against measurement. So it makes Cu₂O unstable against CuO and Cu, though the real one is stable.", "Without a U, the gap in r²SCAN+rVV10 of a compound with moments on an open d shell can be several times too narrow.", "r²SCAN+rVV10 can choose the wrong magnetic order, or give one to a crystal that really has none."], "caution": "Some of these results are doubtful; see the notes after them.", "values": {"electron_mass_mₑ": 12, "electron_masses_by_direction_mₑ": {"along [1−10]": 4.0, "at 9° from [11−1]": "over 50", "at 7° from [111]": "over 50"}, "electron_density_of_states_mass_mₑ": 8.5, "effective_density_of_conduction_states_at_300_K_per_cm3": 6.2e+20, "conduction_bottom_at": "zone-boundary point k = (0, 0.5, 0)", "distance_to_the_next_conduction_band_of_its_spin_eV": 0.34, "distance_to_the_conduction_bottom_of_the_other_spin_eV": 0.42, "hole_mass_mₑ": 40, "hole_masses_by_direction_mₑ": {"at 29° from a": 20, "at 5° from [101]": "over 50", "at 5° from the normal to the ac plane": "over 50"}, "hole_density_of_states_mass_mₑ": 8.7, "effective_density_of_valence_states_at_300_K_per_cm3": 6.5e+20, "valence_top_at": "zone-boundary point k = (0.5, 0, 0)", "distance_to_the_next_valence_band_of_its_spin_eV": 0.69, "distance_to_the_valence_top_of_the_other_spin_eV": 0.45}, "structure": {"cell": {"a": 6.509, "b": 6.666, "c": 10.392, "alpha": 84.26, "beta": 89.56, "gamma": 65.91}, "sites": [["Cu", "1a", 0, 0, 0], ["H", "2i", 0.1383, 0.2935, 0.9361], ["H", "2i", 0.0861, 0.3099, 0.4616], ["H", "2i", 0.125, 0.5983, 0.0711], ["H", "2i", 0.1548, 0.3089, 0.698], ["H", "2i", 0.1556, 0.8085, 0.3716], ["H", "2i", 0.229, 0.2924, 0.2377], ["H", "2i", 0.4648, 0.7549, 0.2203], ["C", "2i", 0.2151, 0.7989, 0.7518], ["C", "2i", 0.2492, 0.2878, 0.4998], ["C", "2i", 0.2883, 0.2862, 0.6303], ["C", "2i", 0.3224, 0.7793, 0.407], ["C", "2i", 0.3647, 0.7745, 0.5382], ["C", "2i", 0.3923, 0.2682, 0.2772], ["C", "2i", 0.4224, 0.2597, 0.4128], ["C", "2i", 0.4353, 0.7577, 0.8042], ["C", "2i", 0.479, 0.7489, 0.9463], ["C", "2i", 0.5029, 0.2516, 0.6767], ["O", "2i", 0.0065, 0.2723, 0.9044], ["O", "2i", 0.0449, 0.8273, 0.8113], ["O", "2i", 0.1918, 0.8055, 0.6195], ["O", "2i", 0.3252, 0.8611, 0.0179], ["O", "2i", 0.3239, 0.3684, 0.0103]], "relaxed_in": "r²SCAN+rVV10", "starting_structure": "a measured one from the Crystallography Open Database"}, "ground_state": {"method": "r²SCAN+rVV10", "program": "dft", "energy_above_hull_meV_per_atom": 193, "magnetic_order": "ferromagnetic", "kind_of_order_is_decided_in_this_method": false}, "notes_on_the_results": {"notes": ["The conduction band comes within 0.02 eV of its bottom at the zone-boundary point k = (0.5, 0, 0) too.", "Electrons, whose edge lies at the zone-boundary point k = (0, 0.5, 0): 4.02 mₑ along [1−10], 470 at 9° from [11−1] and 1300 at 7° from [111], with a harmonic mean of 11.9. Their band comes within 0.02 eV of that edge at the zone-boundary point k = (0.5, 0, 0), where the gap counts as direct. Their density-of-states mass, that of one band with both spins which would hold as many carriers as all their valleys do, is 8.46 mₑ. At the edge's own wavevector, the next band of its spin lies 0.50 eV higher. Among the states within 0.1 eV of the edge, that vertical distance falls to about 0.34 eV. The other spin's edge lies about 0.42 eV higher.", "Holes, whose edge lies at the zone-boundary point k = (0.5, 0, 0): 19.9 mₑ at 29° from a, 63 at 5° from [101] and 120 at 5° from the normal to the ac plane, with a harmonic mean of 40.3. Their density-of-states mass, that of one band with both spins which would hold as many carriers as all their valleys do, is 8.71 mₑ. At the edge's own wavevector, the next band of its spin lies 0.76 eV lower. Among the states within 0.1 eV of the edge, that vertical distance falls to about 0.69 eV. The other spin's edge lies about 0.45 eV lower.", "HSE06 puts the conduction bottom at zone-boundary point k = (0.5, 0.5, 0), so the electrons' masses may differ from these.", "The gap of these bands, 1.56 eV, is well under HSE06's, 3.38, but HSE06 can overstate the gaps of such compounds, so either may be the nearer.", "The remaining notes are on the crystal's structure and ground state.", "The magnetic order is undecided, since the lowest states are too close to rank with confidence.", "The gap depends on the order: in r²SCAN+rVV10 and on the same k-points, another state, with opposed spins and no net moment, has a gap that is 0.06 eV wider."], "on_the_method": {"known_error": "We have no test on magnets or on crystals of molecules or on bands as narrow as its electrons' and holes', whose masses depend strongly on the functional, and whose real carriers often hop as small polarons."}}, "run_times": {"this_property": ["r²SCAN+rVV10 single point with band energies, 4 runs (45 atoms, 108 k-points, spin-polarised): from 41 s (bands at 74 k-points) to 1.7 min (bands at 320 k-points) on 16 vCPUs (AMD EPYC), summing to 5.0 min.", "BoltzTraP2, band interpolation and Boltzmann transport (45 atoms, 5 bands, 277 irreducible k-points): 3 s on 4 vCPUs (AMD EPYC).", "Together these used 80 vCPU-minutes."]}}